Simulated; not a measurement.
{"property": "how strain changes a point defect's energies", "host": "L1₂ Al3Sc", "formula": "Al3Sc", "defect": "Si on a site of Al", "symbol": "Si_Al", "method": "Plane-wave PAW DFT, in a supercell of 108 sites with 6×6×6 k-points, Methfessel–Paxton smearing of 0.2 eV and the defect's own symmetry, at 0 K and without vibrations, dispersion or spin–orbit coupling. It started on that site and was rattled and relaxed, and no other site was searched. PBEsol relaxed the atoms to 0.005 eV/Å without strain, and to 0.01 at each strain of the series. r²SCAN and RPBE each moved the atoms again, without strain. Each method has its own lattice and elastic constants, and its cutoff's middle is 390 eV in PBEsol, 450 eV in r²SCAN and 390 eV in RPBE. Each relaxed cell was searched for lower electronic states of that symmetry. A strained one starts from the unstrained structure and magnetic order, so another form may come lower under strain. Dipoles come from the stress less the perfect supercell's, averaged over the defect's own symmetry.", "known_error": "On about 4×4×4 k-points the main method (PBEsol, or RPBE in Fe, Co and Ni) missed 63 measured volumes of solutes and vacancies in elemental metals by just over 25% of their mean size on average, with every clear sign right, which narrowly fails a mark that was set beforehand. It was worst in iron and for both vacancies that were checked, whose contractions came out about twice the measured ones. No compound was checked. The series' departures from straight lines depend on the k-mesh, and are unsure.", "definitions": "Strain and stress are positive in tension. The conventional cell's a lies along x and its b in the plane of x and y, and tensors are listed as xx, yy, zz, yz, xz and xy. The elastic dipole is minus the formation energy's slope in the strain, with the atoms' chemical potentials fixed. The relaxation volume is that energy's slope in the pressure, where 1 Å³ is 6.24 meV/GPa. It's the crystal's change of volume at a fixed number of sites. An atom's listed neighbours are only its nearest, and may leave out bonds that are over about a tenth longer. Under biaxial strain the crystal is a film on the named plane with a free face, and under uniaxial stress a bar along the named direction with free sides, both by linear elasticity. Slopes are for the printed orientation under each equivalent plane or direction. The series takes at each sign the one that lowers the energy most, as if the defect could turn.", "notes": [], "host_crystal": {"space_group": "Pm-3m", "a_b_c_Å": {"PBEsol": [4.071, 4.071, 4.071], "r²SCAN": [4.086, 4.086, 4.086], "RPBE": [4.138, 4.138, 4.138]}, "volume_per_atom_Å3": {"PBEsol": 16.87, "r²SCAN": 17.06, "RPBE": 17.71}, "bulk_modulus_GPa": {"PBEsol": 92, "r²SCAN": 94, "RPBE": 83}, "elastic_constants_in_PBEsol_GPa": {"C11": 192, "C12": 42, "C44": 78}}, "structure_in_PBEsol": {"point_group_within_0.04_Å": "4/mmm", "in_words": "One Si has 4 Sc at 2.81 Å and 8 Al at 2.89 Å, and lies on a site of Al, which in the perfect crystal has 12 neighbours at a mean 2.88 Å.", "nearest_atoms_Å": ["Si 0.00 0.00 0.00", "Sc 0.00 -1.99 -1.99", "Sc 0.00 -1.99 1.99", "Sc 0.00 1.99 -1.99", "Sc 0.00 1.99 1.99", "Al 2.05 -2.03 0.00", "Al 2.05 0.00 -2.03", "Al 2.05 0.00 2.03", "Al -2.05 -2.03 0.00", "Al -2.05 0.00 -2.03", "Al 2.05 2.03 0.00", "Al -2.05 0.00 2.03", "Al -2.05 2.03 0.00"]}, "Bader_charges_and_volumes_in_PBEsol": "Si -1.45 e and 23.5 Å³; the perfect host's Al -0.36 e and 18.4 Å³; the perfect host's Sc +1.09 e and 12.2 Å³", "elastic_dipole_eV": {"PBEsol": [-1.2, -2.6, -2.6, 0.0, 0.0, 0.0], "r²SCAN": [-1.3, -2.6, -2.6, 0.0, 0.0, 0.0], "RPBE": [-0.7, -2.3, -2.3, 0.0, 0.0, 0.0]}, "relaxation_volume_Å3": {"PBEsol": -3.7, "r²SCAN": -3.7, "RPBE": -3.4}, "slopes_of_the_formation_energy": {"meV_per_%_of_biaxial_strain": {"(0 0 1), (0 1 0)": {"PBEsol": 26, "r²SCAN": 28, "RPBE": 20}, "(1 0 0)": {"PBEsol": 46, "r²SCAN": 48, "RPBE": 43}}, "meV_per_%_of_strain_under_uniaxial_stress": {"[1 0 0]": {"PBEsol": 2, "r²SCAN": 4, "RPBE": -1}, "[0 1 0], [0 0 1]": {"PBEsol": 19, "r²SCAN": 20, "RPBE": 18}}}, "agreement_of_the_methods": "Each of the defect's volumes and slopes has 3 methods. Of the 4 that aren't close to zero, they agree on every sign, and their range is a median 11% of the largest size.", "series_in_PBEsol": {"hydrostatic_pressure": {"volume_change_%": [-1.5, 0.0, 1.5], "pressure_GPa": [1.42, 0.0, -1.33], "defect": {"change_in_formation_energy_meV": [-32, 0, 31], "mean_distance_from_Si_to_its_4_nearest_Sc_Å": [2.801, 2.815, 2.83]}}, "biaxial_strain_on_(0 0 1)_unless_another_is_named": {"strain_%": [-2.0, -1.0, 0.0, 1.0, 2.0], "stress_GPa": [-4.75, -2.26, 0.0, 2.05, 3.88], "volume_change_per_unit_strain": 1.56, "defect": {"plane": ["(1 0 0)", "(1 0 0)", null, "(0 0 1)", "(0 0 1)"], "change_in_formation_energy_meV": [-105, -50, 0, 22, 36], "mean_distance_from_Si_to_its_4_nearest_Sc_Å": [2.758, 2.787, 2.815, 2.82, 2.824]}}, "uniaxial_stress_along_[1 0 0]_unless_another_is_named": {"strain_%": [-1.0, 0.0, 1.0], "stress_GPa": [-1.79, 0.0, 1.74], "volume_change_per_unit_strain": 0.64, "defect": {"direction": ["[0 1 0]", null, "[1 0 0]"], "change_in_formation_energy_meV": [-21, 0, 0], "mean_distance_from_Si_to_its_4_nearest_Sc_Å": [2.804, 2.815, 2.808]}}}, "run_times": ["PBEsol relaxation, in the DFT code (108 atoms): 13 s on 32 vCPUs (AMD EPYC).", "PBEsol relaxation and search for lower states of the perfect supercell, in the DFT code (108 atoms): 32 s on 32 vCPUs (AMD EPYC).", "PBEsol relaxation and search for lower states, in the DFT code (108 atoms): 80 s on 32 vCPUs (AMD EPYC).", "PBEsol relaxations and searches for lower states under strain of the perfect supercell, in the DFT code, 5 runs (108 atoms): 64 to 221 s each on 32 vCPUs (AMD EPYC).", "PBEsol relaxations and searches for lower states under strain, in the DFT code, 3 runs (108 atoms): 147 to 310 s each on 32 vCPUs (AMD EPYC).", "r²SCAN relaxation and search for lower states of the perfect supercell, in the DFT code (108 atoms): 53 s on 32 vCPUs (AMD EPYC).", "r²SCAN relaxation and search for lower states, in the DFT code (108 atoms): 132 s on 32 vCPUs (AMD EPYC).", "RPBE relaxation and search for lower states of the perfect supercell, in the DFT code (108 atoms): 46 s on 32 vCPUs (AMD EPYC).", "RPBE relaxation and search for lower states, in the DFT code (108 atoms): 113 s on 32 vCPUs (AMD EPYC)."]}